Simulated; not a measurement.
{"formula": "Ba2CrNpS6", "space_group": "C2/m", "property": "refractive index and optical absorption", "method": {"name": "r²SCAN by independent particles, moved to HSE06's gap, without excitons, local fields, phonons or spin–orbit coupling", "program": "dft", "known_error": "In our test on PbTe, whose gap spin–orbit coupling nearly closes, this method falsely made it a solar cell of 28% efficiency."}, "notes": ["Spin–orbit coupling, which is left out, splits a partly filled f shell, and may change the gap and this spectrum markedly.", "HSE06 can open a false gap in a magnetic chalcogenide, pnictide or intermetallic compound of V, Cr, Fe, Co or Ni that is really a metal, or make a real gap far too wide: in one of our tests three times the measured one.", "The onsets share the error of HSE06's gap. We have no test on such magnets, and in our tests on four magnetic dioxides of actinides HSE06 missed the measured gap by 0.3 eV on average.", "The remaining notes are on the crystal's structure and ground state.", "A partly filled 5f shell has several states in r²SCAN, and a calculation can end in one that is up to 0.1 eV per atom above the lowest, with another gap and another ranking of the magnetic orders.", "The ground state's moments on neptunium are the spins alone, without the orbital moments that spin–orbit coupling brings. The real moments on neptunium, and their order, may be quite different, or they may vanish.", "r²SCAN puts the filled 5f levels of neptunium too high and the empty ones too low, so the real gap may be much wider than r²SCAN's.", "The ground state's two gaps alone don't show whether spin–orbit coupling has inverted the bands.", "With spin–orbit coupling a gap in r²SCAN is usually too narrow, unless the bands are inverted, so it needn't be nearer the real one than the gap without.", "r²SCAN can choose the wrong magnetic order, or give one to a crystal that really has none."], "caution": "Some of these results are doubtful; see the notes after them.", "values": {"refractive_index_at_long_wavelengths": 3.06, "electronic_permittivity": 9.38, "refractive_index_at_589_nm": 2.94, "refractive_index_at_589_nm_by_polarisation": {"at 12° from c": 2.87, "along b": 2.9, "at 24° from a": 3.07}, "birefringence_at_long_wavelengths": 0.051, "birefringence_at_589_nm": 0.204, "abbe_number": null, "onset_of_direct_absorption_at_1_per_μm_eV": 1.13, "onset_above_band_gap_eV": 0.27, "onset_of_direct_absorption_at_10_per_μm_eV": 1.42, "direct_absorption_at_589_nm_per_μm": 18, "efficiency_of_an_ideal_solar_cell_0.5_μm_thick_by_direct_absorption_percent": 23.5}, "structure": {"cell": {"a": 12.062, "b": 6.944, "c": 7.096, "beta": 125.63}, "sites": [["Ba", "4i", 0.2528, 0, 0.7563], ["Cr", "2a", 0, 0, 0], ["Np", "2d", 0, 0.5, 0.5], ["S", "4i", 0.2425, 0, 0.2998], ["S", "8j", 0.0323, 0.2412, 0.7929]], "relaxed_in": "r²SCAN", "starting_structure": "a calculated one from the Alexandria database"}, "ground_state": {"method": "r²SCAN", "program": "dft", "energy_above_hull_meV_per_atom": 61, "magnetic_order": "antiferromagnetic"}, "notes_on_the_results": {"notes": ["Spin–orbit coupling takes much of r²SCAN's gap, so this spectrum, which lacks it, may be far from the real one.", "Every transition is moved up by 0.49 eV, which makes the least direct gap 0.86 eV, as in HSE06. That is also its band gap.", "The transition across r²SCAN's least direct gap is forbidden or nearly so: its Kane energy 2|p|²/m is under 0.01 eV. The first transition at that point whose mean Kane energy is 1 eV or more lies 1.68 eV higher.", "Some polarisation reaches 1 per μm at 1.11 eV, and at 1.22 eV all of them do, a spread of 0.11 eV. The first polarisation lies at 23° from c and the last at 24° from a, 78° apart.", "Up to 8 eV, the mean ε₂, smoothed by 0.1 eV, has peaks of 6.3 at 1.9 eV, 6.3 at 2.6 eV, 7.2 at 4.7 eV and 6.9 at 6.2 eV.", "Light of 589 nm lies above the direct gap, so the index there is the real part of a complex one, which we haven't tested and which can change fast with the wavelength. The mean index doesn't rise from 656 nm to 486, where it is 3.14 and 2.92, so it has no Abbe number.", "Sunlight (AM1.5G) offers 52.1 mA/cm² above the band gap of 0.86 eV, of which a film 500 nm thick on a mirror, with no reflection at its front, absorbs 44.4. With only the radiative loss of a perfect absorber with that gap, a film's efficiency would be 23.5%. That is as uncertain as the absorption near the edge.", "The shift exceeds the gap that it corrects, so the strength of the absorption near the edge is uncertain. Where that absorption is strong, the index is uncertain too, even at long wavelengths. In a magnet one shift for all transitions is crude, and those within an ion's own shell, which colour many such crystals, are missing. With Np, spin–orbit coupling could lower the edge by anything from almost nothing to about 1.2 eV, and no value from this spectrum is corrected for that. If p, d or f levels of Np form a band edge, spin–orbit coupling mixes them, which can brighten a weak or forbidden transition, though not one that parity forbids, and can shrink the spread between polarisations. r²SCAN misplaces the f levels of Np, so the transitions from or to them are unreliable."]}, "run_times": {"this_property": ["HSE06 single point with band energies, 2 runs (20 atoms, 18 k-points, bands at 6 k-points, spin-polarised): 22 to 25 min each on 16 vCPUs (Intel Xeon).", "PBEsol+U single point, 6 runs (20 atoms, 8 k-points, spin-polarised): 16 to 40 s each on 4 vCPUs (Intel Xeon), summing to 2.6 min.", "PBEsol+U search for the lowest filling of the orbitals (20 atoms, 8 k-points, spin-polarised, light settings): 3.0 min on 4 vCPUs (Intel Xeon).", "r²SCAN single point with independent-particle optics (20 atoms, 192 k-points, 143 empty bands, k·p interpolation between the k-points, spin-polarised): 37 min on 32 vCPUs (Intel Xeon).", "r²SCAN single point with independent-particle optics (20 atoms, 192 k-points, 1 k-point for the optics, 80 empty bands, spin-polarised): 16 min on 16 vCPUs (Intel Xeon).", "Together these used 37 vCPU-hours."]}}